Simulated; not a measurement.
{"formula": "TiNiZn", "space_group": "P-62m", "property": "optical response and colour of a metal", "method": {"name": "r²SCAN", "program": "dft", "known_error": "In our tests on 21 metals, its reflectance near 633 nm missed the measured one by 4 percentage points in the median, but by 19 to 28 in copper, TiN and AuAl₂, and in an earlier test by 38 in VN."}, "notes": ["The spectrum is that of independent particles, without local fields or spin–orbit coupling. The free electrons' damping isn't calculated, but taken as 0.1 eV. The transitions between bands are smeared by 0.1 eV, and their lifetimes, which would smooth peaks and dips, are left out.", "A reflectance is a flat surface's at normal incidence, and the colour is that of its mirror reflection in daylight. They and ε are means over polarisations. The film is free-standing and has that mean ε, and the sunlight is AM1.5G. The sphere is far smaller than the wavelength, and a value for a range is a mean over photon energy.", "The lowest plasmon is taken as the first energy at which ε₁ rises through zero with an ε₂ under 2, or under 5 if that zero is sharp. The strongest peak of energy loss can lie far higher. Over 8 eV ε₁ often grazes zero, so the plasmon can be many eV wide, and another zero could have counted. Its energy hasn't been tested against measurement."], "caution": "The crystal's structure or ground state is in some doubt; see the notes after the results.", "structure": {"cell": {"a": 6.89, "c": 2.924}, "sites": [["Ti", "3f", 0.3881, 0, 0], ["Ni", "1a", 0, 0, 0], ["Ni", "2d", "1/3", "2/3", 0.5], ["Zn", "3g", 0.7188, 0, 0.5]], "relaxed_in": "r²SCAN", "starting_structure": "a calculated one from the Open Quantum Materials Database"}, "values": {"unscreened_plasma_energy_of_free_electrons_eV": 2.99, "least_unscreened_plasma_energy_over_polarisations_eV": 2.19, "polarisation_of_plasmon_and_onset": "along c", "lowest_plasmon_eV": 14.6, "interband_onset_eV": null, "reflectance_percent": {"450 nm": 57, "550 nm": 59, "633 nm": 59, "650 nm": 59}, "permittivity_at_633_nm": {"ε1": 0.69, "ε2": 29}, "interband_ε2": {"0.5 eV": 99, "0.75 eV": 42, "1 eV": 26, "1.25 eV": 26, "1.5 eV": 27, "2 eV": 28, "3 eV": 16, "5 eV": 6.0}, "colour_CIELAB": {"L*": 81, "a*": -2, "b*": 2, "C*": 3}, "sunlight_absorbed_by_an_opaque_piece_percent": 41, "daylight_through_a_10_nm_film_percent": 17, "width_of_hyperbolic_range_eV": 0.0, "absorption_of_a_small_sphere_in_water_um2_per_um3": {"400 to 700 nm": 13, "700 to 1350 nm": 4.6}, "mean_interband_ε2_from_800_to_2500_nm": 37}, "ground_state": {"method": "r²SCAN", "program": "dft", "energy_above_hull_meV_per_atom": 44, "magnetic_order": "none"}, "notes_on_the_results": {"notes": ["The free electrons' plasma energy is 2.99 eV (2.2 across c and 4.1 along c). The plasmon is given for light polarised along c, where the crystal conducts best. That polarisation's ε₁ first rises through zero at 1.39 eV, but with an ε₂ of 21 that is too damped to count as a plasmon. The lowest zero that is sharp, or has little loss, is the plasmon at 14.60 eV.", "Up to 8 eV, the mean ε₂ of the transitions between bands has a local peak of 6.0 at 7.4 eV. For light polarised along c, the ε₂ of the transitions between bands is already over 1 at 0.3 eV, the lowest energy that is looked at, so no onset is given. A clear window, in which it stays under 1 just above the plasmon, is looked for only where the plasmon lies under 5 eV.", "At 633 nm, by axis, ε is −1.2 + 31i across c and 4.5 + 24i along c. Depending on the polarisation, it reflects 61% across c and 54% along c, a contrast of 7 points.", "The absorption of a small sphere of it in water has no strong, clear peak between 0.5 and 5 eV, but rises to 87 μm² per μm³ by 5 eV. The sphere's plasmon needs ε₁ near −3.5 and a small ε₂.", "From 1.92 eV to 2.38 eV, ε₁ is negative for one polarisation and positive for another, and that is the widest of several such stretches. But to count as hyperbolic it has to be larger in size than ε₂ in both, and no such range is 0.05 eV wide. Within that stretch it comes nearest at 2.24 eV, where ε is −4.9 + 23i across c and 9.7 + 29i along c.", "The remaining notes are on the crystal's structure and ground state.", "The crystal lies 44 meV per atom above another structure of this formula, one from Alexandria in space group Cmcm."]}, "run_times": {"this_property": ["r²SCAN single point with independent-particle optics (9 atoms, 735 k-points, 135 bands, k·p interpolation between the k-points): 2.7 min on 4 vCPUs (Intel Xeon)."]}}